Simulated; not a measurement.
{"series": "dissociative adsorption, as the cover of the other sites changes (reaction: SiH₂Cl₂(g) → SiHCl₂* + H*; crystal: Si; face: (001)-2×1 with rebonded SB steps; at the two atoms of the upper terrace's last dimer (bare Si and bare Si))", "what_changes": "the cover of the other sites", "about": "These values are gathered from the members' own records, and the series may have further members that aren't given here. A pair of members is compared in the methods that have both. The methods disagree on it if two put it in opposite orders, each by more than any stated margin, and it's otherwise too close to tell if one is within that margin. Signs are counted likewise. A percentage is null where the mean size is within the margin. Agreement between methods doesn't show that they're right.", "quantities": [{"quantity": "the barrier from the lowest earlier minimum on the surface to the saddle, in eV", "methods_and_checks": [{"for": ["H"], "about": "Plane-wave PAW DFT on slabs in the DFT code, with no zero-point terms. A learned potential proposed the structures, r²SCAN+rVV10 converged them, and any other method is a single point on those. This sort of step missed our check against measurements. Against 3 measured activation energies of hydrides' and HCl's sticking on Si(001) and Ge(001), with zero-point terms added and the lowest of our mechanisms for each, r²SCAN+rVV10 was off by 0.33 eV on average (98% of their mean size), and too low in each. On the same structures the error was 0.26 eV (77%) in HSE06-D3(BJ), 0.21 eV (62%) in rev-vdW-DF2, 0.19 eV (57%) in RPBE. An apparent activation energy of sticking is only a rough measure of the saddle's energy from the gas. RPBE has no dispersion term, so can put a state that dispersion binds, as it does a large adsorbed molecule, far too high. The methods' agreement is therefore also counted without it. A value “on a cluster” is a hybrid's on the slab, corrected to the named method on a cluster that is cut from it, and so isn't independent of that hybrid's."}, {"for": ["none"], "about": "Plane-wave PAW DFT on slabs in the DFT code, with no zero-point terms. A learned potential proposed the structures, r²SCAN+rVV10 converged them, and any other method is a single point on those. This sort of step missed our check against measurements. Against 3 measured activation energies of hydrides' and HCl's sticking on Si(001) and Ge(001), with zero-point terms added and the lowest of our mechanisms for each, r²SCAN+rVV10 was off by 0.33 eV on average (98% of their mean size), and too low in each. On the same structures the error was 0.26 eV (77%) in HSE06-D3(BJ), 0.21 eV (62%) in rev-vdW-DF2, 0.19 eV (57%) in RPBE. An apparent activation energy of sticking is only a rough measure of the saddle's energy from the gas. RPBE has no dispersion term, so can put a state that dispersion binds, as it does a large adsorbed molecule, far too high. The methods' agreement is therefore also counted without it."}], "members": [{"member": "H", "r²SCAN+rVV10": 0.19, "CCSD(T) on a cluster": 0.44, "HSE06-D3(BJ)": 0.18, "rev-vdW-DF2": 0.21, "RPBE": 0.11, "ωB97M-V on a cluster": 0.24}, {"member": "none", "note": "Its own record lists a doubt.", "r²SCAN+rVV10": 0.36, "HSE06-D3(BJ)": 0.39, "rev-vdW-DF2": 0.41, "RPBE": 0.11}], "agreement": {"margin": 0.03, "all methods but CCSD(T) on a cluster and RPBE and ωB97M-V on a cluster": {"on_each_member's_sign": {"agree": 2, "disagree": 0}, "on_each_pair's_order": {"agree": 1, "disagree": 0}}, "all methods": {"on_each_member's_sign": {"agree": 2, "disagree": 0}, "on_each_pair's_order": {"agree": 0, "disagree": 0, "too_close_to_tell": 1}}, "HSE06-D3(BJ) against r²SCAN+rVV10": {"on_each_member's_sign": {"agree": 2, "disagree": 0}, "on_each_pair's_order": {"agree": 1, "disagree": 0}, "mean_difference": 0.01, "mean_absolute_difference_as_percent_of_the_mean_size": 7.3, "mean_absolute_difference_in_changes_between_members_as_percent_of_their_mean_size": 23.5}, "rev-vdW-DF2 against r²SCAN+rVV10": {"on_each_member's_sign": {"agree": 2, "disagree": 0}, "on_each_pair's_order": {"agree": 1, "disagree": 0}, "mean_difference": 0.035, "mean_absolute_difference_as_percent_of_the_mean_size": 12.7, "mean_absolute_difference_in_changes_between_members_as_percent_of_their_mean_size": 17.6}, "RPBE against r²SCAN+rVV10": {"on_each_member's_sign": {"agree": 2, "disagree": 0}, "on_each_pair's_order": {"agree": 0, "disagree": 0, "too_close_to_tell": 1}, "mean_difference": -0.165, "mean_absolute_difference_as_percent_of_the_mean_size": 60.0, "mean_absolute_difference_in_changes_between_members_as_percent_of_their_mean_size": 100.0}}}, {"quantity": "the largest rise on the whole way from the reactants to the products, any desorption included, in eV", "methods_and_checks": [{"for": ["H"], "about": "Plane-wave PAW DFT on slabs in the DFT code, with no zero-point terms. A learned potential proposed the structures, r²SCAN+rVV10 converged them, and any other method is a single point on those. This sort of step missed our check against measurements. Against 3 measured activation energies of hydrides' and HCl's sticking on Si(001) and Ge(001), with zero-point terms added and the lowest of our mechanisms for each, r²SCAN+rVV10 was off by 0.33 eV on average (98% of their mean size), and too low in each. On the same structures the error was 0.26 eV (77%) in HSE06-D3(BJ), 0.21 eV (62%) in rev-vdW-DF2, 0.19 eV (57%) in RPBE. An apparent activation energy of sticking is only a rough measure of the saddle's energy from the gas. RPBE has no dispersion term, so can put a state that dispersion binds, as it does a large adsorbed molecule, far too high. The methods' agreement is therefore also counted without it. A value “on a cluster” is a hybrid's on the slab, corrected to the named method on a cluster that is cut from it, and so isn't independent of that hybrid's."}, {"for": ["none"], "about": "Plane-wave PAW DFT on slabs in the DFT code, with no zero-point terms. A learned potential proposed the structures, r²SCAN+rVV10 converged them, and any other method is a single point on those. This sort of step missed our check against measurements. Against 3 measured activation energies of hydrides' and HCl's sticking on Si(001) and Ge(001), with zero-point terms added and the lowest of our mechanisms for each, r²SCAN+rVV10 was off by 0.33 eV on average (98% of their mean size), and too low in each. On the same structures the error was 0.26 eV (77%) in HSE06-D3(BJ), 0.21 eV (62%) in rev-vdW-DF2, 0.19 eV (57%) in RPBE. An apparent activation energy of sticking is only a rough measure of the saddle's energy from the gas. RPBE has no dispersion term, so can put a state that dispersion binds, as it does a large adsorbed molecule, far too high. The methods' agreement is therefore also counted without it."}], "members": [{"member": "H", "r²SCAN+rVV10": 0.19, "CCSD(T) on a cluster": 0.44, "HSE06-D3(BJ)": 0.18, "rev-vdW-DF2": 0.21, "RPBE": 0.33, "ωB97M-V on a cluster": 0.24}, {"member": "none", "note": "Its own record lists a doubt.", "r²SCAN+rVV10": 0.36, "HSE06-D3(BJ)": 0.39, "rev-vdW-DF2": 0.41, "RPBE": 0.35}], "agreement": {"margin": 0.03, "all methods but CCSD(T) on a cluster and RPBE and ωB97M-V on a cluster": {"on_each_member's_sign": {"agree": 2, "disagree": 0}, "on_each_pair's_order": {"agree": 1, "disagree": 0}}, "all methods": {"on_each_member's_sign": {"agree": 2, "disagree": 0}, "on_each_pair's_order": {"agree": 0, "disagree": 0, "too_close_to_tell": 1}}, "HSE06-D3(BJ) against r²SCAN+rVV10": {"on_each_member's_sign": {"agree": 2, "disagree": 0}, "on_each_pair's_order": {"agree": 1, "disagree": 0}, "mean_difference": 0.01, "mean_absolute_difference_as_percent_of_the_mean_size": 7.3, "mean_absolute_difference_in_changes_between_members_as_percent_of_their_mean_size": 23.5}, "rev-vdW-DF2 against r²SCAN+rVV10": {"on_each_member's_sign": {"agree": 2, "disagree": 0}, "on_each_pair's_order": {"agree": 1, "disagree": 0}, "mean_difference": 0.035, "mean_absolute_difference_as_percent_of_the_mean_size": 12.7, "mean_absolute_difference_in_changes_between_members_as_percent_of_their_mean_size": 17.6}, "RPBE against r²SCAN+rVV10": {"on_each_member's_sign": {"agree": 2, "disagree": 0}, "on_each_pair's_order": {"agree": 0, "disagree": 0, "too_close_to_tell": 1}, "mean_difference": 0.065, "mean_absolute_difference_as_percent_of_the_mean_size": 27.3, "mean_absolute_difference_in_changes_between_members_as_percent_of_their_mean_size": 88.2}}}, {"quantity": "the saddle's energy from the gas, in eV", "methods_and_checks": [{"for": ["H"], "about": "Plane-wave PAW DFT on slabs in the DFT code, with no zero-point terms. A learned potential proposed the structures, r²SCAN+rVV10 converged them, and any other method is a single point on those. This sort of step missed our check against measurements. Against 3 measured activation energies of hydrides' and HCl's sticking on Si(001) and Ge(001), with zero-point terms added and the lowest of our mechanisms for each, r²SCAN+rVV10 was off by 0.33 eV on average (98% of their mean size), and too low in each. On the same structures the error was 0.26 eV (77%) in HSE06-D3(BJ), 0.21 eV (62%) in rev-vdW-DF2, 0.19 eV (57%) in RPBE. An apparent activation energy of sticking is only a rough measure of the saddle's energy from the gas. RPBE has no dispersion term, so can put a state that dispersion binds, as it does a large adsorbed molecule, far too high. The methods' agreement is therefore also counted without it. A value “on a cluster” is a hybrid's on the slab, corrected to the named method on a cluster that is cut from it, and so isn't independent of that hybrid's."}, {"for": ["none"], "about": "Plane-wave PAW DFT on slabs in the DFT code, with no zero-point terms. A learned potential proposed the structures, r²SCAN+rVV10 converged them, and any other method is a single point on those. This sort of step missed our check against measurements. Against 3 measured activation energies of hydrides' and HCl's sticking on Si(001) and Ge(001), with zero-point terms added and the lowest of our mechanisms for each, r²SCAN+rVV10 was off by 0.33 eV on average (98% of their mean size), and too low in each. On the same structures the error was 0.26 eV (77%) in HSE06-D3(BJ), 0.21 eV (62%) in rev-vdW-DF2, 0.19 eV (57%) in RPBE. An apparent activation energy of sticking is only a rough measure of the saddle's energy from the gas. RPBE has no dispersion term, so can put a state that dispersion binds, as it does a large adsorbed molecule, far too high. The methods' agreement is therefore also counted without it."}], "members": [{"member": "H", "r²SCAN+rVV10": -0.13, "CCSD(T) on a cluster": 0.05, "HSE06-D3(BJ)": -0.29, "rev-vdW-DF2": -0.11, "RPBE": 0.33, "ωB97M-V on a cluster": -0.17}, {"member": "none", "note": "Its own record lists a doubt.", "r²SCAN+rVV10": -0.14, "HSE06-D3(BJ)": -0.32, "rev-vdW-DF2": -0.09, "RPBE": 0.35}], "agreement": {"margin": 0.03, "all methods but CCSD(T) on a cluster and RPBE and ωB97M-V on a cluster": {"on_each_member's_sign": {"agree": 2, "disagree": 0}, "on_each_pair's_order": {"agree": 0, "disagree": 0, "too_close_to_tell": 1}}, "all methods": {"on_each_member's_sign": {"agree": 0, "disagree": 2}, "on_each_pair's_order": {"agree": 0, "disagree": 0, "too_close_to_tell": 1}}, "HSE06-D3(BJ) against r²SCAN+rVV10": {"on_each_member's_sign": {"agree": 2, "disagree": 0}, "on_each_pair's_order": {"agree": 0, "disagree": 0, "too_close_to_tell": 1}, "mean_difference": -0.17, "mean_absolute_difference_as_percent_of_the_mean_size": 125.9, "mean_absolute_difference_in_changes_between_members_as_percent_of_their_mean_size": null}, "rev-vdW-DF2 against r²SCAN+rVV10": {"on_each_member's_sign": {"agree": 2, "disagree": 0}, "on_each_pair's_order": {"agree": 0, "disagree": 0, "too_close_to_tell": 1}, "mean_difference": 0.035, "mean_absolute_difference_as_percent_of_the_mean_size": 25.9, "mean_absolute_difference_in_changes_between_members_as_percent_of_their_mean_size": null}, "RPBE against r²SCAN+rVV10": {"on_each_member's_sign": {"agree": 0, "disagree": 2}, "on_each_pair's_order": {"agree": 0, "disagree": 0, "too_close_to_tell": 1}, "mean_difference": 0.475, "mean_absolute_difference_as_percent_of_the_mean_size": 351.9, "mean_absolute_difference_in_changes_between_members_as_percent_of_their_mean_size": null}}}, {"quantity": "the adsorption energy, in eV", "methods_and_checks": [{"for": ["H"], "about": "Plane-wave PAW DFT on slabs in the DFT code, with no zero-point terms. A learned potential proposed the structures, r²SCAN+rVV10 converged them, and any other method is a single point on those. This sort of step missed our check against measurements. Against 3 measured activation energies of hydrides' and HCl's sticking on Si(001) and Ge(001), with zero-point terms added and the lowest of our mechanisms for each, r²SCAN+rVV10 was off by 0.33 eV on average (98% of their mean size), and too low in each. On the same structures the error was 0.26 eV (77%) in HSE06-D3(BJ), 0.21 eV (62%) in rev-vdW-DF2, 0.19 eV (57%) in RPBE. An apparent activation energy of sticking is only a rough measure of the saddle's energy from the gas. RPBE has no dispersion term, so can put a state that dispersion binds, as it does a large adsorbed molecule, far too high. The methods' agreement is therefore also counted without it. A value “on a cluster” is a hybrid's on the slab, corrected to the named method on a cluster that is cut from it, and so isn't independent of that hybrid's."}, {"for": ["none"], "about": "Plane-wave PAW DFT on slabs in the DFT code, with no zero-point terms. A learned potential proposed the structures, r²SCAN+rVV10 converged them, and any other method is a single point on those. This sort of step missed our check against measurements. Against 3 measured activation energies of hydrides' and HCl's sticking on Si(001) and Ge(001), with zero-point terms added and the lowest of our mechanisms for each, r²SCAN+rVV10 was off by 0.33 eV on average (98% of their mean size), and too low in each. On the same structures the error was 0.26 eV (77%) in HSE06-D3(BJ), 0.21 eV (62%) in rev-vdW-DF2, 0.19 eV (57%) in RPBE. An apparent activation energy of sticking is only a rough measure of the saddle's energy from the gas. RPBE has no dispersion term, so can put a state that dispersion binds, as it does a large adsorbed molecule, far too high. The methods' agreement is therefore also counted without it."}], "members": [{"member": "H", "r²SCAN+rVV10": -0.32, "CCSD(T) on a cluster": -0.39, "HSE06-D3(BJ)": -0.46, "rev-vdW-DF2": -0.32, "RPBE": 0.21, "ωB97M-V on a cluster": -0.41}, {"member": "none", "note": "Its own record lists a doubt.", "r²SCAN+rVV10": -0.5, "HSE06-D3(BJ)": -0.71, "rev-vdW-DF2": -0.49, "RPBE": 0.24}], "agreement": {"margin": 0.03, "all methods but CCSD(T) on a cluster and RPBE and ωB97M-V on a cluster": {"on_each_member's_sign": {"agree": 2, "disagree": 0}, "on_each_pair's_order": {"agree": 1, "disagree": 0}}, "all methods": {"on_each_member's_sign": {"agree": 0, "disagree": 2}, "on_each_pair's_order": {"agree": 0, "disagree": 0, "too_close_to_tell": 1}}, "HSE06-D3(BJ) against r²SCAN+rVV10": {"on_each_member's_sign": {"agree": 2, "disagree": 0}, "on_each_pair's_order": {"agree": 1, "disagree": 0}, "mean_difference": -0.175, "mean_absolute_difference_as_percent_of_the_mean_size": 42.7, "mean_absolute_difference_in_changes_between_members_as_percent_of_their_mean_size": 38.9}, "rev-vdW-DF2 against r²SCAN+rVV10": {"on_each_member's_sign": {"agree": 2, "disagree": 0}, "on_each_pair's_order": {"agree": 1, "disagree": 0}, "mean_difference": 0.005, "mean_absolute_difference_as_percent_of_the_mean_size": 1.2, "mean_absolute_difference_in_changes_between_members_as_percent_of_their_mean_size": 5.6}, "RPBE against r²SCAN+rVV10": {"on_each_member's_sign": {"agree": 0, "disagree": 2}, "on_each_pair's_order": {"agree": 0, "disagree": 0, "too_close_to_tell": 1}, "mean_difference": 0.635, "mean_absolute_difference_as_percent_of_the_mean_size": 154.9, "mean_absolute_difference_in_changes_between_members_as_percent_of_their_mean_size": 116.7}}}, {"quantity": "the reaction energy, in eV", "methods_and_checks": [{"for": ["H"], "about": "Plane-wave PAW DFT on slabs in the DFT code, with no zero-point terms. A learned potential proposed the structures, r²SCAN+rVV10 converged them, and any other method is a single point on those. This sort of step missed our check against measurements. Against 3 measured activation energies of hydrides' and HCl's sticking on Si(001) and Ge(001), with zero-point terms added and the lowest of our mechanisms for each, r²SCAN+rVV10 was off by 0.33 eV on average (98% of their mean size), and too low in each. On the same structures the error was 0.26 eV (77%) in HSE06-D3(BJ), 0.21 eV (62%) in rev-vdW-DF2, 0.19 eV (57%) in RPBE. An apparent activation energy of sticking is only a rough measure of the saddle's energy from the gas. RPBE has no dispersion term, so can put a state that dispersion binds, as it does a large adsorbed molecule, far too high. The methods' agreement is therefore also counted without it. A value “on a cluster” is a hybrid's on the slab, corrected to the named method on a cluster that is cut from it, and so isn't independent of that hybrid's."}, {"for": ["none"], "about": "Plane-wave PAW DFT on slabs in the DFT code, with no zero-point terms. A learned potential proposed the structures, r²SCAN+rVV10 converged them, and any other method is a single point on those. This sort of step missed our check against measurements. Against 3 measured activation energies of hydrides' and HCl's sticking on Si(001) and Ge(001), with zero-point terms added and the lowest of our mechanisms for each, r²SCAN+rVV10 was off by 0.33 eV on average (98% of their mean size), and too low in each. On the same structures the error was 0.26 eV (77%) in HSE06-D3(BJ), 0.21 eV (62%) in rev-vdW-DF2, 0.19 eV (57%) in RPBE. An apparent activation energy of sticking is only a rough measure of the saddle's energy from the gas. RPBE has no dispersion term, so can put a state that dispersion binds, as it does a large adsorbed molecule, far too high. The methods' agreement is therefore also counted without it."}], "members": [{"member": "H", "r²SCAN+rVV10": -2.38, "CCSD(T) on a cluster": -2.32, "HSE06-D3(BJ)": -2.51, "rev-vdW-DF2": -2.21, "RPBE": -1.77, "ωB97M-V on a cluster": -2.5}, {"member": "none", "note": "Its own record lists a doubt.", "r²SCAN+rVV10": -2.22, "HSE06-D3(BJ)": -2.37, "rev-vdW-DF2": -2.03, "RPBE": -1.6}], "agreement": {"margin": 0.03, "all methods but CCSD(T) on a cluster and RPBE and ωB97M-V on a cluster": {"on_each_member's_sign": {"agree": 2, "disagree": 0}, "on_each_pair's_order": {"agree": 1, "disagree": 0}}, "all methods": {"on_each_member's_sign": {"agree": 2, "disagree": 0}, "on_each_pair's_order": {"agree": 1, "disagree": 0}}, "HSE06-D3(BJ) against r²SCAN+rVV10": {"on_each_member's_sign": {"agree": 2, "disagree": 0}, "on_each_pair's_order": {"agree": 1, "disagree": 0}, "mean_difference": -0.14, "mean_absolute_difference_as_percent_of_the_mean_size": 6.1, "mean_absolute_difference_in_changes_between_members_as_percent_of_their_mean_size": 12.5}, "rev-vdW-DF2 against r²SCAN+rVV10": {"on_each_member's_sign": {"agree": 2, "disagree": 0}, "on_each_pair's_order": {"agree": 1, "disagree": 0}, "mean_difference": 0.18, "mean_absolute_difference_as_percent_of_the_mean_size": 7.8, "mean_absolute_difference_in_changes_between_members_as_percent_of_their_mean_size": 12.5}, "RPBE against r²SCAN+rVV10": {"on_each_member's_sign": {"agree": 2, "disagree": 0}, "on_each_pair's_order": {"agree": 1, "disagree": 0}, "mean_difference": 0.615, "mean_absolute_difference_as_percent_of_the_mean_size": 26.7, "mean_absolute_difference_in_changes_between_members_as_percent_of_their_mean_size": 6.3}}}]}